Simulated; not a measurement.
{"step": "SiN(C(CH3)(NCH3))(CH3)* → Me-amd* + Si*", "abbreviations": {"Me-amd": "N,N'-dimethylacetamidinate, C4H9N2"}, "face": "ScSi(010)", "about": "Part of a network of reactions for the thermal atomic layer deposition of ScSi on itself. The slab was cut from the crystal at rev-vdW-DF2's lattice (a = 3.975, b = 9.870, c = 3.658 Å), and is 7.6 Å thick, with its lowest 50% of atoms held and Sc and Si outermost. In rev-vdW-DF2 it had the lowest surface energy of 26 endings of 9 low-index faces that aren't polar, each in its smallest cell, at chemical potentials midway between those of the film's equilibria with its two neighbouring solids. In rev-vdW-DF2's tests of this slab with Cl, CO and an adatom, a finer k-mesh than the energies' moved an energy of adsorption by up to 0.01 eV (0.6%), a wider cell (where the site was the same) by 0.007 eV (0.3%), and more held layers by 0.02 eV (1.1%), where the percentages are of those energies' mean size. Its low work function can bring the program's warning of density in the vacuum, but 7.5 Å more vacuum moved the energies of HN(CH₃)₂, CH₃ and Br by at most 0.001 eV (0.1% of their binding).", "method": "Plane-wave PAW DFT in our DFT code. rev-vdW-DF2 made the structures and vibrations, from starts that learned potentials proposed, and r²SCAN+rVV10, optB88-vdW and RPBE are single points on those structures. optB88-vdW is close kin to rev-vdW-DF2, so their agreement shows little, and RPBE has no dispersion, so it binds large fragments too weakly. A star marks what is adsorbed. Each fragment is alone in its cell on a clean face, where a film that grows is crowded and rough. Energies are electronic, with no zero-point energy unless they say so. The slab is Sc32Si32, with its lowest 32 atoms held, in a cell of 1.16 nm² by 25 Å, with a dipole correction. Its k-mesh is 2×2 shifted for structures and 3×3 for energies, which are extrapolated from a Gaussian smearing of 0.2 eV. Each energy had a search for lower electronic states. rev-vdW-DF2's also tested for a magnet, and the other methods have spin only where it found one. Wavenumbers are with the slab held still, so by the reduced mass the stretch of a bond to one of its atoms is too low, by up to about half where that atom is much the lighter. Reactants and products are each at their lowest found, and apart, from runs that aren't among those timed here. Atoms count as bonded within 1.22 times the sum of their covalent radii plus 0.1 Å, and hollows of different stacking aren't told apart.", "search": "The learned potential PET-MAD began 18 scans and 40 guesses with the bonds half made, and refined the lowest, which it also tried at 24 other places. Another learned potential climbed from 32 copies of the lowest tops. DFT tried 3 of the lowest paths, and a lower one may exist. Moves between sites and conformers are taken to be faster than the step. One calculator jumped between all these structures, which is the likely cause of any warning on its trajectory's energy.", "known_errors": ["Against 15 barriers of small molecules on Ru, Rh, Ir and NiAl, derived from measurements (three are those of functionals that match molecular beams, one of them RPBE), the mean absolute error was 0.41 eV (46% of the mean size) in rev-vdW-DF2, 0.50 (55%) in r²SCAN+rVV10, 0.35 (39%) in optB88-vdW and 0.16 (18%) in RPBE. On average rev-vdW-DF2 put the 7 from the gas 0.56 eV (77%) too low, the 5 splittings on the surface 0.29 eV (31%) too low and the 3 recombinations 0.28 eV (22%) too high. In rev-vdW-DF2, 29 differences between them of over 0.2 eV (0.87 on average) were 58% off, and 86% had the right sign. So rev-vdW-DF2 missed our pass mark (0.2 eV and 25%, with differences under 50% off and 85% right in sign). RPBE met it. Trends between faces are barely tested. No measured case had a halogen, a precursor or a large ligand, or was on Mo or a silicide.", "A random 162 steps were searched again on PET-MAD alone, about three times as hard and from another seed. In rev-vdW-DF2 its top was over 0.1 eV lower (about 14% of a typical barrier) in 24, and that much higher in 11. Only 10 of the lower ones were converged saddles that lead to the products, and those were at most 0.5 eV lower.", "As a test of the program alone, VASP made r²SCAN+rVV10 single points on the same structures for 1099 steps of smaller fragments without spin. Its barriers differed from our DFT code's by a mean 0.004 eV (0.6% of their mean size), and by at most 0.03."], "outcome": "The top is a saddle that was converged on DFT's forces, with a negative curvature along its mode. DFT relaxations from its two sides gave the structures before and after it. Those could stop at 0.05 eV/Å, so either may be a shelf and no true minimum.", "top_above_the_reactants_eV": {"rev-vdW-DF2": 0.09, "r²SCAN+rVV10": 0.11, "optB88-vdW": 0.07, "RPBE": 0.06, "range": "0.05 eV, of values near zero (0.04 eV without RPBE)"}, "reaction_energy_eV": {"rev-vdW-DF2": -1.08, "r²SCAN+rVV10": -1.27, "optB88-vdW": -1.13, "RPBE": -1.38, "range": "0.30 eV, 25% of their mean size (0.19 eV without RPBE)", "signs": "agree"}, "rates": {"about": "By transition-state theory, at kT/h over the highest in free energy of the top and the two sides, with no tunnelling, diffusion or count of equivalent paths. Where two fragments meet, a constant is per site, and is to be multiplied by both coverages. The adsorbate's atoms vibrate harmonically on a rigid slab, with imaginary modes and those under 50 cm⁻¹ raised to that, which understates the entropy of what is loosely bound.", "°C": [200, 300, 400], "forward": {"rev-vdW-DF2_zero_point_change_to_the_top_eV": -0.03, "rev-vdW-DF2_prefactor_over_the_top_at_300_°C_per_s": "4.5e+12", "log10_rate_constant_per_s": {"rev-vdW-DF2": [12.0, 12.1, 12.2], "r²SCAN+rVV10": [11.7, 11.9, 12.0], "optB88-vdW": [12.1, 12.2, 12.3], "RPBE": [12.2, 12.3, 12.4], "range": [0.5, 0.4, 0.4], "range_without_RPBE": [0.4, 0.3, 0.3]}}, "backward": {"rev-vdW-DF2_zero_point_change_to_the_top_eV": 0.0, "rev-vdW-DF2_prefactor_over_the_top_at_300_°C_per_s": "1.8e+12", "log10_rate_constant_per_s": {"rev-vdW-DF2": [-0.2, 2.0, 3.5], "r²SCAN+rVV10": [-2.5, 0.1, 1.9], "optB88-vdW": [-0.6, 1.7, 3.3], "RPBE": [-3.1, -0.4, 1.5], "range": [2.9, 2.4, 2.0], "range_without_RPBE": [2.3, 1.9, 1.6]}}}, "in_rev-vdW-DF2": {"apart": {"SiN(C(CH3)(NCH3))(CH3)*": "N to 1 Sc (×2); Si to 4 Sc and 1 Si", "Me-amd*": "N to 1 Sc (×2)", "Si*": "Si to 4 Sc and 1 Si"}, "along_the_path": {"before": {"eV_against_the_top_on_the_structures_mesh": -0.07, "parting_N11–Si16_Å": 1.99, "bonded": "N to 1 Sc (×2); Si to 4 Sc and 1 Si"}, "top": {"eV_against_the_top_on_the_structures_mesh": 0.0, "parting_N11–Si16_Å": 2.36, "bonded": "N to 1 Sc (×2); C to 1 Sc; Si to 3 Sc and 1 Si"}, "after": {"eV_against_the_top_on_the_structures_mesh": -0.26, "parting_N11–Si16_Å": 3.31, "bonded": "N to 1 Sc (×2); Si to 4 Sc and 1 Si"}}, "at_the_top": {"bonds_to_the_slab_Å": {"N5–Sc(s)": [2.22], "N11–Sc(s)": [2.25], "C12–Sc(s)": [2.82], "Si16–Si(s)": [2.3], "Si16–Sc(s)": [2.73, 2.86, 3.15]}, "own_bonds_Å": {"C1–N5": 1.46, "N5–C6": 1.32, "C6–C7": 1.5, "C6–N11": 1.37, "N11–C12": 1.47, "N11–Si16": 2.36}, "bader_charge_e": -1.18, "bader_charges_e": {"C1": 0.33, "N5": -1.21, "C6": 1.0, "C7": 0.01, "N11": -1.21, "C12": 0.28, "Si16": -0.4}, "work_function_eV": {"clean": 2.93, "with_it": 2.73}, "d_band_centre_of_the_bonded_atoms_when_clean_eV": 1.38, "largest_move_of_a_slab_atom_Å": 0.27, "wavenumbers_cm-1": "151i 56 79 84 97 128 139 169 190 197 217 245 280 322 328 406 508 541 588 796 939 992 1018 1063 1074 1102 1124 1139 1327 1351 1380 1399 1408 1414 1424 1438 1455 1474 1514 2850 2880 2916 2923 2940 2960 2967 3008 3066", "structure_Å": "C1 0.00 0.00 3.07; H2 0.74 -0.77 3.36; H3 0.55 0.72 2.44; H4 -0.33 0.54 3.98; N5 -1.12 -0.55 2.31; C6 -1.99 -1.33 2.92; C7 -1.84 -1.73 4.36; H8 -0.82 -1.57 4.73; H9 -2.10 -2.78 4.51; H10 -2.53 -1.13 4.99; N11 -3.12 -1.69 2.24; C12 -4.10 -2.52 2.95; H13 -4.55 -2.01 3.82; H14 -3.68 -3.49 3.28; H15 -4.95 -2.73 2.27; Si16 -4.23 0.28 1.57; Sc(s) -1.19 0.09 0.18; Sc(s) -3.59 -2.48 0.18; Si(s) -3.82 0.09 -0.68; Sc(s) -4.03 2.72 0.10; Sc(s) -6.48 0.07 0.05"}}, "run_times": ["a search for a fragment's poses with the learned potential PET-MAD (80 atoms): 1,063 s on 16 vCPUs (Intel Xeon).", "a search for a step's saddles with the learned potential PET-MAD (80 atoms): 712 s on 16 vCPUs (Intel Xeon).", "rev-vdW-DF2 search for a saddle and its ends in our DFT code, with the learned potential PET-MAD choosing the steps (80 atoms): 1,743 s on 16 vCPUs (Intel Xeon).", "rev-vdW-DF2 relaxation of a slab in our DFT code (64 atoms): 66 s on 16 vCPUs (Intel Xeon).", "rev-vdW-DF2 single point on a slab in our DFT code, with a search for lower electronic states, 3 runs (64 to 80 atoms): 26 to 335 s each on 16 vCPUs (AMD EPYC, Intel Xeon).", "r²SCAN+rVV10 single point on a slab in our DFT code, with a search for lower electronic states, 2 runs (64 to 80 atoms): 99 to 276 s each on 16 vCPUs (AMD EPYC).", "optB88-vdW single point on a slab in our DFT code, with a search for lower electronic states, 2 runs (64 to 80 atoms): 34 to 44 s each on 16 vCPUs (AMD EPYC).", "RPBE single point on a slab in our DFT code, with a search for lower electronic states, 2 runs (64 to 80 atoms): 41 to 48 s each on 16 vCPUs (AMD EPYC, Intel Xeon).", "searches for saddles and their ends with a learned potential, and not DFT (80 atoms): 26 s on one shared H100.", "rev-vdW-DF2 force constants of an adsorbate by finite differences in our DFT code, 3 runs (80 atoms): 383 to 748 s each on 16 vCPUs (AMD EPYC, Intel Xeon)."]}